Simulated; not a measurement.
{"formula": "Li2CaZrS4", "space_group": "P2/m", "property": "refractive index and optical absorption", "method": {"name": "r²SCAN by independent particles, moved to HSE06's gap, without excitons, local fields, phonons or spin–orbit coupling", "program": "dft", "known_error": "In our tests on 54 crystals with direct gaps over 1.2 eV, it missed the refractive index measured below the gap by 3% on average, while Abbe numbers were about a quarter too high, and absorption near the edge was often only half the measured."}, "notes": ["The onsets share the error of HSE06's gap. In our tests on 150 semiconductors to which it gave 1 to 4 eV, HSE06 missed the measured gap by 0.3 eV on average, and was up to about 1 eV too narrow in ionic ones.", "The remaining notes are on the crystal's structure and ground state.", "The gap in r²SCAN is typically 20 to 30% too narrow, by our tests."], "caution": "Some of these results are doubtful; see the notes after them.", "values": {"refractive_index_at_long_wavelengths": 2.47, "electronic_permittivity": 6.09, "refractive_index_at_589_nm": 2.7, "refractive_index_at_589_nm_by_polarisation": {"at 49° from a": 2.52, "at 29° from c": 2.78, "along b": 2.79}, "birefringence_at_long_wavelengths": 0.189, "birefringence_at_589_nm": 0.274, "abbe_number": null, "onset_of_direct_absorption_at_1_per_μm_eV": 2.16, "onset_above_band_gap_eV": 0.31, "onset_of_direct_absorption_at_10_per_μm_eV": 3.29, "direct_absorption_at_589_nm_per_μm": 0.85, "efficiency_of_an_ideal_solar_cell_0.5_μm_thick_by_direct_absorption_percent": 16.9}, "structure": {"cell": {"a": 6.477, "b": 3.803, "c": 6.682, "beta": 109.39}, "sites": [["Li", "1a", 0, 0, 0], ["Li", "1f", 0, 0.5, 0.5], ["Ca", "1e", 0.5, 0.5, 0], ["Zr", "1g", 0.5, 0, 0.5], ["S", "2m", 0.2529, 0, 0.7274], ["S", "2n", 0.2562, 0.5, 0.2697]], "relaxed_in": "r²SCAN", "starting_structure": "a calculated one from the Alexandria database"}, "ground_state": {"method": "r²SCAN", "program": "dft", "energy_above_hull_meV_per_atom": 50, "magnetic_order": "none"}, "notes_on_the_results": {"notes": ["Every transition is moved up by 0.54 eV, which makes the least direct gap 1.87 eV, as in HSE06. That is also its band gap, to within 0.02 eV.", "The transition across r²SCAN's least direct gap, at Γ, is weak: its Kane energy 2|p|²/m is 0.18 eV, as a mean over polarisations. That is summed over the 2 transitions within about 0.03 eV of the lowest. The first transition at that point whose mean Kane energy is 1 eV or more lies 1.38 eV higher.", "Some polarisation reaches 1 per μm at 1.95 eV, and at 3.35 eV all of them do, a spread of 1.40 eV. The first polarisation lies along b and the last at 34° from a, 90° apart.", "Up to 9 eV, the mean ε₂, smoothed by 0.1 eV, has peaks of 11 at 3.7 eV, 7.9 at 6.5 eV and 6.6 at 7.9 eV.", "Light of 589 nm lies above the direct gap, so the index there is the real part of a complex one, which we haven't tested and which can change fast with the wavelength. The mean index rises by 0.1457 from 656 to 486 nm, for an Abbe number of 11.7, which doesn't count, since the crystal absorbs at or near those wavelengths.", "Sunlight (AM1.5G) offers 18.2 mA/cm² above the band gap of 1.85 eV, of which a film 500 nm thick on a mirror, with no reflection at its front, absorbs 11.9. With only the radiative loss of a perfect absorber with that gap, a film's efficiency would be 16.9%."]}, "run_times": {"this_property": ["HSE06 single point with band energies (8 atoms, 96 k-points, bands at 3 k-points): 6 s on 16 vCPUs (AMD EPYC).", "r²SCAN single point with independent-particle optics (8 atoms, 120 k-points, 60-point k-mesh for the optics, 67 bands, k·p interpolation between the k-points): 34 s on 4 vCPUs (Intel Xeon).", "r²SCAN single point with independent-particle optics (8 atoms, 120 k-points, 1 k-point for the optics, 22 empty bands): 14 s on 4 vCPUs (Intel Xeon).", "Together these used 4.8 vCPU-minutes."]}}